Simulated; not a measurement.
{"formula": "LiGaO2", "space_group": "Pna2_1", "property": "surface energy and band edges", "of": {"face": "(0 1 0)", "termination": "LiGaO2, with LiGaO2 at 1.58 Å beneath it as cut"}, "method": {"name": "r²SCAN on a slab, with HSE06 for the band edges that are marked so", "program": "our DFT code", "known_error": "In our tests on ten faces, ionisation energies were on average 0.4 eV off in HSE06 and 0.8 in r²SCAN, and up to 1.1 and 1.7 too low (MgO), and seven faces' affinities 0.3 and 0.4 eV off on average, and up to 0.9 and 1.2; the surface energy is untested."}, "notes": ["The band edges are the crystal's own, and leave out the face's states in the gap.", "The cut breaks 7.4 Ga–O (1.85 Å) and 7.4 Li–O (1.98 Å) bonds per nm², for the two new faces together.", "The slab is bare and stoichiometric. A learned potential (PET-OMat) chose its cut and starting positions, from which r²SCAN relaxed it, with its middle held. A reconstruction may have been missed.", "The remaining notes are on the crystal's structure and ground state.", "The gap in r²SCAN is typically 20 to 30% too narrow, by our tests."], "caution": "The crystal's structure or ground state is in some doubt; see the notes after the results.", "structure": {"cell": {"a": 5.395, "b": 6.351, "c": 5.008}, "sites": [["Li", "4a", 0.0821, 0.1244, 0], ["Ga", "4a", 0.0827, 0.6261, -0.0043], ["O", "4a", 0.0699, 0.6133, 0.6259], ["O", "4a", 0.0912, 0.1375, 0.6052]], "relaxed_in": "r²SCAN", "starting_structure": "a measured one from the Crystallography Open Database", "slab": {"atoms": 48, "thickness_A": 19.1, "surface_cell": {"a": 5.01, "b": 5.39, "gamma": 90.0}}}, "values": {"surface_energy_J_per_m2": 1.47, "ionisation_energy_eV": 7.19, "electron_affinity_eV": 3.22, "ionisation_energy_hse06_eV": 7.93, "electron_affinity_hse06_eV": 2.83, "gap_at_face_eV": 3.53, "filled_surface_states_above_valence_top_eV": 0.45, "tensile_surface_stress_averaged_over_directions_N_per_m": -0.6, "outer_atoms_move_out_from_slab_middle_A": {"O": -0.03, "Ga": -0.27, "Li": -0.04}}, "ground_state": {"method": "r²SCAN", "program": "our DFT code", "energy_above_hull_meV_per_atom": 0, "magnetic_order": "none"}, "notes_on_the_results": {"notes": ["Another cut of this face gives 1.41 J/m².", "The remaining notes are on the crystal's structure and ground state.", "Only estimates put some other structures of this formula higher, so one may still be lower. They rest partly on a stored DFT result in ABINIT's r²SCAN, shifted by a fit to the scale of our DFT code's r²SCAN, and partly on a structure that a learned potential relaxed, and DFT didn't."]}, "run_times": {"this_property": ["The learned potential PET-OMat, first guess at the structure, which DFT may not use (16 atoms): 9 s on 4 vCPUs (AMD EPYC).", "The learned potential PET-OMat, screening and relaxations of candidate slabs, 4 runs (at most 128 atoms): from 47 s (1 face) to 10 min (13 faces) on 16 vCPUs (AMD EPYC), summing to 16 min.", "Our DFT code, r²SCAN relaxation in a fixed cell, 2 runs (32 atoms, 12 k-points, cell with vacuum): 31 s (4 steps) and 31 s (5 steps) on 4 vCPUs (AMD EPYC).", "Our DFT code, r²SCAN single point, 5 runs: from 7 s (16 atoms, 4×4×4 k-mesh) to 44 s (32 atoms, 16 k-points, cell with vacuum) on 4 vCPUs, summing to 97 s.", "Our DFT code, r²SCAN single point (32 atoms, 672 k-points): 6 s on one H100 GPU.", "Our DFT code, r²SCAN relaxation in a fixed cell, 6 runs (cell with vacuum): from 13 s (32 atoms, 12 k-points, 5 steps) to 34 s (80 atoms, 8 k-points, 5 steps) on 16 vCPUs (AMD EPYC), summing to 2.1 min.", "Our DFT code, r²SCAN single point, 12 runs: from 14 s (48 atoms, 12 k-points, cell with vacuum) to 9.3 min (160 atoms, 42 k-points, cell with vacuum) on 16 vCPUs (AMD EPYC), summing to 18 min.", "Our DFT code, r²SCAN single point, 7 runs: from 10 s (16 atoms, 72 k-points) to 38 s (32 atoms, 16 k-points, cell with vacuum) on 4 vCPUs, summing to 2.7 min.", "Our DFT code, r²SCAN single point with band energies, 4 runs (cell with vacuum): from 31 s (48 atoms, 16 k-points, bands at 28 k-points) to 78 s (80 atoms, 12 k-points, bands at 22 k-points) on 16 vCPUs (AMD EPYC), summing to 3.1 min.", "Our DFT code, r²SCAN single point with band energies, 2 runs (16 atoms, bands at 1 k-point): 7 s (36 k-points) and 8 s (54 k-points) on 4 vCPUs.", "Our DFT code, HSE06 single point with band energies (16 atoms, 36 k-points, bands at 1 k-point): 15 s on 16 vCPUs (AMD EPYC).", "Our DFT code, HSE06 single point, 4 runs (cell with vacuum): from 25 s (32 atoms, 6 k-points) to 56 s (48 atoms, 6 k-points) on 16 vCPUs (AMD EPYC), summing to 2.4 min.", "Together these used 12 vCPU-hours and 6 s of an H100.", "These runs were for 8 cuts of its faces together."]}}